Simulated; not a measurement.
{"material": "amorphous SiO₂/largely crystalline HfO₂ with an oxide layer of 75% Pb and 25% Sc", "family": "dipole layers between amorphous silica and largely crystalline hafnia", "design": {"dopant": "Sc", "codopant": "Pb", "share": 75}, "added_cations_1e14_per_cm2": {"Pb": 5.44, "Sc": 1.81}, "method": "Learned potentials made this structure. NEP89 quenched the two films, and PET-MAD relaxed them, and then, with every mass set to 25 u, melted the middle of the stack at 5000 K, held it at 3200 K for 4.5 ps, cooled it to 1400 K in 9 ps and then to 100 K, and relaxed it. r²SCAN at 500 eV (PAW, Γ point, dipole correction) then relaxed it for up to 12 steps, towards 0.12 eV/Å. Atoms tagged 0 stayed where the potentials put them, and those tagged 2 moved as one body. The undoped stacks' and crystalline oxides' values were calculated beforehand in the DFT code, with the same PAW files. A threshold shift is the vacuum step of a blank, which is the same stack with a layer of HfO₂, less this stack's.", "check_against_measurements": "This method missed its check: for six elements, differences between mean shifts were 0.32 V off, where 0.25 was allowed and predicting no change gives 0.44. That supports a large change's direction, and not its size. The other quantities are unchecked. No measured shift was compared for Pb. Measured with Sc alone, in other stacks: −0.05 V for a whole film of its oxide, with fixed charge taken out (Adachi et al., ECS Transactions 11(4), 157, 2007).", "limits": "There is no silicon channel, gate metal or fixed charge, and the layer was put at the interface by hand. The potentials have no explicit long-range electrostatics. PET-MAD's energies favour large dipoles more than r²SCAN's do, so it probably exaggerates differences between layers. The slab's free faces can set its gap. The melt's height is fixed by an assumed volume for each oxide, which the added thickness mostly repeats.", "note": "This is one small glass. Its step scatters from glass to glass by 0.6 to 1.2 V, depending on the layer, so only the mean of many is a prediction. A state's shares are as the DFT code divides it among the atoms, and another division would give other shares.", "zero_of_the_shifts": "The blank only adds HfO₂ to HfO₂, which should shift nothing, yet its vacuum step lies 0.26 ± 0.05 V from that of the stack with no layer, for an unknown cause. So the zero of these shifts is unsure by about that much, and those from the blank were mostly more negative than the measured ones.", "threshold_shift_of_all_cells_V": {"mean": -0.781, "standard_error": 0.069, "cells": 127, "mean_from_the_stack_with_no_layer": -0.507}, "r2SCAN": {"vacuum_step_hafnia_less_silica_eV": -2.513, "slab_gap_eV": 3.033, "highest_filled_state_shares": {"O": 0.83, "Si": 0.05, "Hf": 0.0, "Sc": 0.0, "Pb": 0.13}, "lowest_empty_state_shares": {"O": 0.4, "Si": 0.0, "Hf": 0.6, "Sc": 0.0, "Pb": 0.0}, "threshold_shift_V": 1.218, "largest_force_left_eV_per_angstrom": 0.072, "dopants": {"Pb": {"effective_coordination_number": 3.66, "oxygen_bond_angstrom": 2.395, "share_of_its_oxygens_on_Si": 0.77, "share_of_its_oxygens_on_Hf": 0.36}, "Sc": {"effective_coordination_number": 4.51, "oxygen_bond_angstrom": 2.05, "share_of_its_oxygens_on_Si": 0.5, "share_of_its_oxygens_on_Hf": 0.7}}, "Si_O_Si_bridges": 40, "oxygens_on_one_Si": 16, "O_O_bonds": 0}, "structure_from_the_learned_potentials": {"cell_angstrom": [10.5, 10.5, 29.0], "elements": "O O Si O O O O Si O O O Si O O O Si O Si Si O O O O O O O Si O Si Si O O O Si O O Si O Si O Si O O O O Si O O Si O Si O O O O Si O O Si O O Si Si O O Si Si O Si Si O O O O Hf O O O O O O O O O Hf Hf O Hf Hf O O Hf O Hf O O O Hf O Hf Hf O O O O O O Hf Hf O O O Hf Hf O O Hf O Hf O O Hf O O O Hf O O O O Hf Hf O Hf O O O Hf O O O O Hf Hf O O O Sc Pb Pb Sc O Pb Pb O O O O O Pb Pb", "tags": "10001001100001100100101100100110101011111001100111110011100001001111001122121112221222121112211211212121222122111212121122221221111222112111212111111111111111111", "positions_angstrom": [[6.301, 9.128, 9.663], [10.329, 9.98, 5.241], [3.38, 1.358, 5.944], [6.757, 5.049, 8.138], [0.487, 9.068, 9.769], [6.169, 8.656, 5.441], [4.841, 9.188, 7.623], [0.984, 8.529, 15.042], [6.836, 3.75, 10.474], [3.032, 5.545, 5.016], [8.821, 7.913, 5.317], [7.364, 7.682, 5.984], [7.902, 3.769, 6.169], [8.191, 7.691, 10.263], [3.186, 1.954, 10.113], [0.332, 0.782, 6.059], [10.494, 8.426, 7.349], [4.265, 2.082, 8.871], [10.331, 9.633, 8.438], [9.469, 2.91, 8.165], [9.246, 5.182, 9.86], [4.723, 3.605, 8.765], [7.606, 8.015, 13.707], [5.463, 0.997, 9.052], [10.488, 4.592, 6.461], [1.016, 7.548, 5.05], [10.004, 3.875, 9.407], [3.54, 8.05, 5.678], [9.413, 3.357, 6.604], [7.193, 9.37, 14.46], [9.68, 2.466, 16.809], [0.295, 0.471, 7.663], [10.387, 2.819, 10.587], [10.304, 8.426, 5.719], [10.202, 8.354, 16.028], [1.853, 0.997, 5.624], [1.191, 0.717, 13.275], [3.963, 3.996, 12.883], [3.242, 0.562, 11.023], [4.443, 0.837, 12.029], [10.213, 3.038, 12.182], [9.912, 2.078, 5.737], [6.963, 6.157, 5.681], [5.044, 5.658, 10.299], [0.997, 4.511, 8.935], [3.625, 4.202, 5.782], [1.872, 6.428, 7.181], [6.246, 9.046, 15.802], [7.719, 8.587, 9.006], [3.716, 9.853, 10.012], [5.892, 4.599, 9.439], [10.361, 1.578, 12.902], [3.558, 1.579, 7.551], [3.666, 2.724, 5.092], [1.905, 0.294, 11.853], [5.042, 9.915, 9.048], [8.312, 10.444, 14.861], [4.324, 0.111, 5.477], [2.386, 6.914, 5.698], [5.187, 4.408, 6.15], [7.48, 7.823, 7.584], [5.018, 5.046, 13.593], [4.714, 9.126, 6.022], [2.556, 3.998, 7.006], [2.152, 1.674, 14.137], [7.174, 3.607, 12.05], [5.567, 1.159, 13.122], [0.875, 9.846, 14.097], [6.7, 4.818, 6.527], [1.29, 4.928, 7.417], [6.486, 4.863, 12.887], [8.702, 9.824, 8.686], [6.418, 5.626, 23.92], [1.168, 8.38, 22.159], [3.146, 3.115, 18.512], [1.159, 5.653, 21.968], [8.797, 7.289, 18.825], [4.454, 6.574, 13.541], [8.075, 4.553, 18.206], [4.672, 8.382, 22.148], [4.67, 0.407, 21.962], [6.418, 0.376, 23.915], [2.669, 1.521, 19.584], [2.915, 5.628, 23.914], [9.92, 9.5, 22.457], [8.166, 1.663, 23.552], [5.01, 2.042, 19.095], [8.166, 6.912, 23.549], [1.169, 0.254, 19.877], [4.269, 9.648, 18.171], [6.134, 10.169, 13.442], [4.668, 1.665, 23.546], [4.666, 3.131, 22.157], [4.545, 0.25, 19.808], [7.888, 2.191, 19.214], [9.917, 8.065, 23.984], [4.033, 6.994, 16.991], [8.302, 0.357, 19.826], [6.415, 8.068, 23.971], [4.733, 5.709, 19.844], [4.667, 6.917, 23.541], [1.226, 4.047, 18.441], [6.415, 2.817, 23.981], [2.173, 4.783, 15.279], [1.163, 3.128, 22.156], [9.915, 5.623, 23.92], [8.174, 8.377, 22.159], [9.997, 8.561, 17.977], [9.913, 4.247, 22.45], [9.914, 2.815, 23.977], [6.228, 6.836, 19.26], [9.9, 4.801, 20.209], [7.976, 5.821, 19.788], [2.914, 4.248, 22.45], [9.912, 9.588, 20.299], [2.921, 8.067, 23.971], [2.823, 8.208, 18.109], [9.921, 0.375, 23.928], [9.744, 3.234, 18.561], [2.962, 4.406, 20.308], [2.915, 2.816, 23.976], [2.92, 9.5, 22.446], [8.173, 0.401, 21.971], [4.669, 5.652, 21.964], [0.972, 7.064, 18.393], [1.166, 1.664, 23.548], [2.922, 0.376, 23.913], [6.667, 2.154, 12.512], [2.362, 8.519, 15.973], [8.667, 10.167, 17.957], [6.426, 3.197, 18.232], [6.418, 4.249, 22.451], [8.164, 3.124, 22.157], [1.164, 6.914, 23.548], [10.233, 1.644, 19.695], [3.287, 2.406, 16.706], [8.165, 5.652, 21.968], [1.321, 5.622, 19.76], [6.398, 4.448, 20.347], [6.451, 10.066, 20.242], [1.163, 0.405, 21.968], [2.883, 9.587, 20.373], [6.424, 9.5, 22.446], [3.319, 3.121, 14.845], [1.24, 9.666, 18.197], [6.638, 2.018, 16.727], [1.28, 7.15, 14.21], [3.144, 6.534, 15.176], [6.272, 6.955, 16.733], [2.976, 4.679, 10.969], [8.337, 1.055, 16.43], [4.718, 4.467, 18.237], [0.075, 5.177, 14.62], [10.258, 7.13, 10.748], [3.096, 6.89, 19.68], [4.856, 4.667, 15.16], [8.726, 3.655, 12.463], [4.922, 1.826, 14.429], [0.762, 4.135, 12.749], [4.362, 10.494, 15.951], [6.29, 7.609, 11.888]]}, "structure_after_r2SCAN": {"cell_angstrom": [10.5, 10.5, 29.0], "elements": "O O Si O O O O Si O O O Si O O O Si O Si Si O O O O O O O Si O Si Si O O O Si O O Si O Si O Si O O O O Si O O Si O Si O O O O Si O O Si O O Si Si O O Si Si O Si Si O O O O Hf O O O O O O O O O Hf Hf O Hf Hf O O Hf O Hf O O O Hf O Hf Hf O O O O O O Hf Hf O O O Hf Hf O O Hf O Hf O O Hf O O O Hf O O O O Hf Hf O Hf O O O Hf O O O O Hf Hf O O O Sc Pb Pb Sc O Pb Pb O O O O O Pb Pb", "tags": "10001001100001100100101100100110101011111001100111110011100001001111001122121112221222121112211211212121222122111212121122221221111222112111212111111111111111111", "positions_angstrom": [[6.339, 9.112, 9.667], [10.329, 9.98, 5.241], [3.38, 1.358, 5.944], [6.757, 5.049, 8.138], [0.488, 9.057, 9.767], [6.169, 8.656, 5.441], [4.841, 9.188, 7.623], [1.271, 8.299, 14.994], [6.905, 3.601, 10.393], [3.032, 5.545, 5.016], [8.821, 7.913, 5.317], [7.364, 7.682, 5.984], [7.902, 3.769, 6.169], [8.23, 7.63, 10.205], [3.312, 1.895, 10.176], [0.332, 0.782, 6.059], [10.494, 8.426, 7.349], [4.304, 2.059, 8.859], [10.331, 9.633, 8.438], [9.469, 2.91, 8.165], [9.29, 5.064, 10.016], [4.723, 3.605, 8.765], [7.802, 7.766, 13.574], [5.509, 0.979, 9.014], [10.488, 4.592, 6.461], [1.016, 7.548, 5.05], [10.052, 3.812, 9.428], [3.54, 8.05, 5.678], [9.413, 3.357, 6.604], [7.476, 9.128, 14.346], [10.124, 2.071, 16.749], [0.295, 0.471, 7.663], [10.514, 2.677, 10.522], [10.304, 8.426, 5.719], [10.514, 8.077, 16.004], [1.853, 0.997, 5.624], [1.349, 0.548, 13.272], [4.117, 3.79, 12.843], [3.361, 0.46, 11.019], [4.596, 0.572, 12.018], [10.353, 2.842, 12.123], [9.912, 2.078, 5.737], [6.963, 6.157, 5.681], [5.157, 5.573, 10.372], [1.002, 4.516, 8.937], [3.625, 4.202, 5.782], [1.872, 6.428, 7.181], [6.588, 8.827, 15.734], [7.747, 8.577, 8.993], [3.753, 9.792, 9.952], [5.95, 4.533, 9.443], [10.514, 1.398, 12.883], [3.558, 1.579, 7.551], [3.666, 2.724, 5.092], [2.038, 0.149, 11.847], [5.093, 9.897, 9.03], [8.661, 10.141, 14.717], [4.324, 0.111, 5.477], [2.386, 6.914, 5.698], [5.187, 4.408, 6.15], [7.48, 7.823, 7.584], [5.199, 4.83, 13.519], [4.714, 9.126, 6.022], [2.556, 3.998, 7.006], [2.31, 1.519, 14.116], [7.317, 3.411, 11.95], [5.765, 0.943, 13.049], [1.126, 9.66, 14.113], [6.7, 4.818, 6.527], [1.29, 4.928, 7.417], [6.654, 4.642, 12.825], [8.708, 9.829, 8.689], [6.858, 5.262, 23.839], [1.608, 8.016, 22.078], [3.59, 2.759, 18.467], [1.6, 5.288, 21.887], [9.243, 6.961, 18.848], [4.645, 6.362, 13.489], [8.526, 4.206, 18.114], [5.112, 8.018, 22.066], [5.111, 0.043, 21.881], [6.858, 0.012, 23.834], [3.136, 1.178, 19.576], [3.356, 5.264, 23.833], [10.361, 9.136, 22.376], [8.606, 1.299, 23.471], [5.456, 1.675, 18.971], [8.607, 6.548, 23.468], [1.61, -0.067, 19.81], [4.679, 9.343, 18.068], [6.387, 9.98, 13.4], [5.108, 1.301, 23.465], [5.107, 2.767, 22.076], [4.987, -0.101, 19.715], [8.314, 1.852, 19.136], [10.358, 7.701, 23.903], [4.393, 6.74, 16.888], [8.729, 0.023, 19.743], [6.856, 7.703, 23.89], [5.172, 5.353, 19.758], [5.108, 6.553, 23.46], [1.663, 3.702, 18.38], [6.856, 2.453, 23.9], [2.383, 4.544, 15.242], [1.604, 2.764, 22.075], [10.355, 5.259, 23.839], [8.614, 8.013, 22.078], [10.405, 8.238, 17.965], [10.353, 3.883, 22.368], [10.355, 2.451, 23.896], [6.662, 6.461, 19.149], [10.335, 4.432, 20.142], [8.408, 5.452, 19.703], [3.354, 3.884, 22.368], [10.351, 9.247, 20.218], [3.361, 7.702, 23.89], [3.222, 7.907, 18.066], [10.361, 0.01, 23.847], [10.18, 2.879, 18.47], [3.401, 4.058, 20.239], [3.355, 2.452, 23.895], [3.361, 9.135, 22.364], [8.614, 0.037, 21.89], [5.109, 5.288, 21.883], [1.387, 6.744, 18.346], [1.606, 1.299, 23.467], [3.362, 0.011, 23.832], [6.806, 1.944, 12.369], [2.658, 8.25, 15.917], [9.052, 9.822, 17.887], [6.866, 2.86, 18.13], [6.858, 3.884, 22.37], [8.604, 2.76, 22.076], [1.605, 6.55, 23.467], [10.662, 1.298, 19.619], [3.593, 2.097, 16.652], [8.605, 5.287, 21.886], [1.75, 5.268, 19.674], [6.827, 4.089, 20.27], [6.886, 9.711, 20.169], [1.603, 0.041, 21.886], [3.318, 9.214, 20.28], [6.864, 9.136, 22.365], [3.547, 2.893, 14.816], [1.643, 9.36, 18.135], [7.089, 1.729, 16.606], [1.542, 6.939, 14.126], [3.39, 6.288, 15.12], [6.612, 6.687, 16.565], [3.052, 4.555, 10.976], [8.749, 0.694, 16.324], [5.142, 4.116, 18.152], [0.3, 4.987, 14.545], [10.292, 7.112, 10.76], [3.534, 6.528, 19.578], [5.066, 4.457, 15.094], [8.86, 3.426, 12.408], [5.143, 1.604, 14.374], [0.914, 3.938, 12.682], [4.656, 10.195, 15.832], [6.369, 7.493, 11.784]]}, "run_times": ["melt and quench of 2 cells with the learned potential PET-MAD, 64 runs (161 atoms): 2,574 to 8,389 s each on 4 vCPUs (AMD EPYC, Intel Xeon).", "r²SCAN relaxation, 128 runs (161 atoms): 114 to 1,259 s each on 16 vCPUs (AMD EPYC, Intel Xeon).", "HSE06 single point, 4 runs (161 atoms): 429 to 962 s each on 16 vCPUs (AMD EPYC, Intel Xeon)."]}